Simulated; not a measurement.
{"material": "PtBi on GaN(0001)", "family": "contacts to nitride semiconductors", "design": {"semiconductor": "GaN", "face": "(0001)", "contact": "PtBi"}, "name": "PtBi on GaN(0001)", "semiconductor": "GaN", "semiconductor_face": "(0001)", "contact": "PtBi", "contact_structure": "relaxed from COD 9008911", "contact_space_group": "P6_3/mmc", "spin": "none, so any magnetic order is left out", "terminating_element": null, "segregated_element": null, "method": "Periodic cells of alternating semiconductor and contact, each with two interfaces and its own orientation of the contact, which takes the strain. The learned potential PET-MAD chose each cell's endings and arrangement. Our DFT code then relaxed all but the semiconductor's middle in r²SCAN (PAW, 480 eV). A barrier joins r²SCAN's Fermi level to the bulk's HSE06 band edges through the electrostatic potential in that middle, with spin–orbit coupling in the valence edge. It is the named face's, and the interface energy is the mean of that face's and the opposite one's. The interface energy is against the bulk semiconductor and the strained contact, whose strain energy is the learned potential's, at the chemical potentials given, which are in the middle of any range that is left free, and against the pure element for any added atoms. That with no reservoir has each cell at the potentials that favour it least, of those that the two crystals allow. A relaxation has settled once its forces are under 0.12 eV/Å and the next step promises under 0.03 eV, or once they are under 0.35 eV/Å and two steps have gained under 0.03 eV.", "check_against_measurements": {"summary": "This method failed its comparison with measurements on such contacts. Against published electron barriers of 13 contacts on GaN and AlN, it was 1.16 eV off (root mean square), though studies of n-type and p-type layers differ by more than that among themselves. Within one study, the difference between two contacts was 1.00 eV off, which is worse than the 0.42 eV of predicting none. AlGaN₂, BN, most compounds and interface energies are unchecked. That comparison came before the search was made to favour stoichiometric faces, and a rerun of most of its cases was still worse than predicting none. The calculated gaps of GaN and AlN are 3.15 and 5.61 eV, against a measured 3.43 (Liu et al., MRS Proceedings) and 6.02 (Physical Review B 82, 075208, 2010). So these values are this method's, and aren't known to be a real contact's.", "properties": {}}, "notes": ["on this polar face the barrier is rough, as the potential's slope in the semiconductor's middle is followed in a straight line to the face", "every interface is clean and at 0 K; the search lets the outer 3 to 4 Å of each crystal mix, which for a reactive metal can take up most or all of the contact, as that may be only 11 Å thick", "the search is short and can miss the lowest arrangement, and the barriers have no image lowering or band bending", "the k-mesh is shifted to leave out the zone's centre, so states at a band's very edge aren't sampled; a negative barrier means that the Fermi level lies in the band, and its size is rough", "VASP supplied the band edges' small steps from the k-mesh to the true extrema, and the spin–orbit shift", "in choosing the cells, any more or less N than a stoichiometric face has was priced at whichever end of the semiconductor's range of chemical potentials favours it least", "the search could add or remove outer atoms, so the element that meets the contact needn't be the one that usually ends this face"], "caution": "Some of these results are doubtful; see the notes after them.", "electron_barrier_eV": 0.74, "hole_barrier_eV": 2.41, "hse06_band_gap_eV": 3.15, "interface_energy_J_per_m2": 1.42, "interface_energy_with_no_reservoir_J_per_m2": 1.75, "values_are": "means over the cells", "cells_without_a_result": 0, "barrier_standard_error_eV": 0.46, "barrier_standard_error_is": "from these cells' scatter", "chemical_potentials_against_the_elements_eV": {"Ga": -0.65, "N": -0.65, "Pt": -0.28, "Bi": -0.28}, "cells": [{"contact_face": "(10-10)", "contact_strains_percent": [-0.5, -2.9], "area_angstrom2": 70.4, "formula": "Bi20Ga69N64Pt26", "electron_barrier_eV": 1.21, "hole_barrier_eV": 1.94, "interface_energy_J_per_m2": 1.19, "rough_electron_barrier_at_the_opposite_face_eV": 1.29, "k_mesh": [6, 2, 1], "largest_force_eV_per_angstrom": 0.071, "relaxation_settled": true, "thickest_mixed_layer_angstrom": 0.2, "contact_atoms": 46, "contact_atoms_over_3.6_angstrom_from_the_semiconductors": 29, "structure_from_the_learned_potential": {"lattice_angstrom": [[0.0, 5.523, 0.0], [-12.754, 0.0, 0.0], [3.009, 1.325, 36.673]], "species": ["Bi", "Bi", "Bi", "Pt", "Pt", "Pt", "Pt", "Pt", "Pt", "Ga", "Bi", "Bi", "Pt", "Ga", "Ga", "Ga", "N", "N", "N", "N", "N", "N", "N", "N", "Ga", "Ga", "Ga", "Ga", "Ga", "Ga", "Ga", "Ga", "N", "N", "N", "N", "N", "N", "N", "N", "Ga", "Ga", "Ga", "Ga", "Ga", "Ga", "Ga", "Ga", "N", "N", "N", "N", "N", "N", "N", "N", "Ga", "Ga", "Ga", "Ga", "Ga", "Ga", "Ga", "Ga", "N", "N", "N", "N", "N", "N", "N", "N", "Ga", "Ga", "Ga", "Ga", "Ga", "Ga", "Ga", "Ga", "N", "N", "N", "N", "N", "N", "N", "N", "Ga", "Ga", "Ga", "Ga", "Ga", "Ga", "Ga", "Ga", "N", "N", "N", "N", "N", "N", "N", "N", "Ga", "Ga", "Ga", "Ga", "Ga", "Ga", "Ga", "Ga", "N", "N", "N", "N", "N", "N", "N", "N", "Ga", "Ga", "Ga", "Ga", "Ga", "Ga", "Ga", "Ga", "N", "N", "N", "N", "N", "N", "N", "N", "Ga", "Ga", "Ga", "Ga", "Ga", "Ga", "Ga", "Ga", "Ga", "Pt", "Pt", "Pt", "Pt", "Pt", "Pt", "Pt", "Bi", "Bi", "Bi", "Bi", "Bi", "Bi", "Pt", "Pt", "Pt", "Pt", "Pt", "Pt", "Bi", "Bi", "Bi", "Bi", "Bi", "Bi", "Pt", "Pt", "Pt", "Pt", "Pt", "Pt", "Bi", "Bi", "Bi"], "cartesian_positions_angstrom": [[-5.059, 1.805, -13.32], [-0.913, 1.806, -13.201], [-9.223, 1.806, -13.081], [-11.509, 0.395, -11.871], [-11.532, 3.195, -11.866], [-3.172, 3.26, -11.815], [-3.142, 0.401, -11.804], [-6.874, 3.27, -11.765], [-6.916, 0.39, -11.754], [-4.988, 4.597, -10.451], [-1.019, 4.565, -10.518], [-9.058, 4.551, -10.262], [-9.516, 1.792, -10.16], [-12.061, 1.774, -9.893], [-3.162, 1.838, -9.914], [-6.923, 1.835, -9.838], [-12.698, 1.835, -8.108], [-4.818, 4.597, -8.326], [-3.183, 1.836, -8.071], [-6.407, 1.845, -8.04], [-1.562, 4.598, -8.116], [-8.031, 4.603, -8.068], [-11.129, 4.616, -8.052], [-9.552, 1.844, -7.998], [-6.4, 5.478, -7.52], [-3.202, 5.457, -7.541], [-4.808, 2.804, -7.506], [-1.537, 2.773, -7.479], [-12.701, 5.491, -7.458], [-9.604, 5.537, -7.379], [-11.112, 2.839, -7.412], [-8.011, 2.805, -7.377], [-9.559, 0.01, -5.443], [-11.161, 2.761, -5.471], [-6.365, -0.009, -5.55], [-7.964, 2.769, -5.457], [-3.202, -0.016, -5.568], [-4.779, 2.77, -5.554], [-0.01, 0.006, -5.5], [-1.588, 2.754, -5.534], [-11.165, 4.609, -4.857], [0.003, 1.837, -4.861], [-7.962, 4.616, -4.854], [-9.568, 1.848, -4.842], [-4.783, 4.601, -4.873], [-6.367, 1.833, -4.877], [-1.598, 4.602, -4.88], [-3.187, 1.831, -4.894], [-11.16, 4.602, -2.917], [0.0, 1.841, -2.917], [-7.971, 4.602, -2.917], [-9.565, 1.841, -2.917], [-4.783, 4.602, -2.917], [-6.377, 1.841, -2.917], [-1.594, 4.602, -2.917], [-3.188, 1.841, -2.917], [-9.565, 0.0, -2.277], [-11.16, 2.761, -2.277], [-6.377, 0.0, -2.277], [-7.971, 2.761, -2.277], [-3.188, 0.0, -2.277], [-4.783, 2.761, -2.277], [0.0, 0.0, -2.277], [-1.594, 2.761, -2.277], [-9.565, 0.0, -0.32], [-11.16, 2.761, -0.32], [-6.377, 0.0, -0.32], [-7.971, 2.761, -0.32], [-3.188, 0.0, -0.32], [-4.783, 2.761, -0.32], [0.0, 0.0, -0.32], [-1.594, 2.761, -0.32], [-11.16, 4.602, 0.32], [0.0, 1.841, 0.32], [-7.971, 4.602, 0.32], [-9.565, 1.841, 0.32], [-4.783, 4.602, 0.32], [-6.377, 1.841, 0.32], [-1.594, 4.602, 0.32], [-3.188, 1.841, 0.32], [-11.16, 4.602, 2.277], [0.0, 1.841, 2.277], [-7.971, 4.602, 2.277], [-9.565, 1.841, 2.277], [-4.783, 4.602, 2.277], [-6.377, 1.841, 2.277], [-1.594, 4.602, 2.277], [-3.188, 1.841, 2.277], [-9.565, 0.0, 2.917], [-11.16, 2.761, 2.917], [-6.377, 0.0, 2.917], [-7.971, 2.761, 2.917], [-3.188, 0.0, 2.917], [-4.783, 2.761, 2.917], [0.0, 0.0, 2.917], [-1.594, 2.761, 2.917], [-9.569, -0.002, 4.872], [-11.163, 2.762, 4.878], [-6.374, -0.0, 4.879], [-7.972, 2.759, 4.87], [-3.186, -0.001, 4.873], [-4.779, 2.76, 4.87], [-0.005, -0.001, 4.872], [-1.599, 2.764, 4.882], [-11.168, 4.607, 5.504], [-0.005, 1.836, 5.506], [-7.974, 4.599, 5.495], [-9.566, 1.839, 5.498], [-4.773, 4.597, 5.502], [-6.373, 1.849, 5.498], [-1.596, 4.607, 5.52], [-3.191, 1.835, 5.513], [-0.008, 1.833, 7.464], [-9.565, 1.834, 7.457], [-11.171, 4.613, 7.466], [-4.77, 4.591, 7.461], [-7.975, 4.594, 7.456], [-6.371, 1.859, 7.458], [-3.198, 1.828, 7.474], [-1.598, 4.614, 7.488], [-6.366, 0.007, 8.023], [-11.166, 2.766, 8.057], [-9.568, 5.515, 8.081], [-7.976, 2.753, 8.085], [-1.604, 2.763, 8.077], [-4.773, 2.761, 8.119], [-0.004, 0.004, 8.136], [-3.2, -0.004, 8.136], [-6.358, 0.03, 9.952], [-11.161, 2.764, 9.991], [-1.611, 2.765, 10.014], [-9.546, 5.494, 10.056], [-7.988, 2.748, 10.072], [-4.761, 2.755, 10.102], [-12.751, 0.011, 10.138], [-3.229, 5.503, 10.125], [-7.899, 4.633, 10.619], [-9.623, 1.806, 10.663], [-0.01, 1.882, 10.68], [-6.361, 1.823, 10.719], [-11.155, 4.568, 10.766], [-1.601, 4.579, 10.76], [-3.161, 1.833, 10.762], [-4.846, 4.59, 10.769], [-8.339, 3.199, 12.886], [-12.689, 3.036, 12.872], [-6.354, 4.714, 12.881], [-10.324, 1.786, 13.107], [-2.28, 1.812, 13.112], [-10.464, 4.552, 13.19], [-6.23, 1.979, 13.184], [-2.13, 4.532, 13.19], [-12.704, 0.434, 14.294], [-4.243, 0.349, 14.359], [-8.342, 0.424, 14.535], [-2.088, 3.134, 15.739], [-6.294, 3.16, 15.803], [-10.553, 3.159, 15.797], [-8.432, 1.763, 17.108], [-12.692, 1.744, 16.975], [-4.193, 1.753, 17.033], [-8.428, 4.518, 17.124], [-12.705, 4.528, 16.985], [-4.195, 4.543, 17.019], [-6.307, 0.396, 18.421], [-10.58, 0.364, 18.365], [-2.056, 0.369, 18.302], [-8.431, 3.129, 19.664], [-12.676, 3.124, 19.555], [-4.205, 3.146, 19.584], [-10.566, 1.747, 20.939], [-2.07, 1.746, 20.834], [-6.302, 1.759, 20.988], [-10.581, 4.514, 20.938], [-2.062, 4.523, 20.836], [-6.306, 4.52, 20.984], [-8.444, 0.368, 22.289], [-12.719, 0.376, 22.23], [-4.151, 0.374, 22.267]]}, "structure_relaxed_in_r2scan": {"lattice_angstrom": [[0.0, 5.523, 0.0], [-12.754, 0.0, 0.0], [2.987, 1.321, 36.646]], "species": ["Bi", "Bi", "Bi", "Pt", "Pt", "Pt", "Pt", "Pt", "Pt", "Ga", "Bi", "Bi", "Pt", "Ga", "Ga", "Ga", "N", "N", "N", "N", "N", "N", "N", "N", "Ga", "Ga", "Ga", "Ga", "Ga", "Ga", "Ga", "Ga", "N", "N", "N", "N", "N", "N", "N", "N", "Ga", "Ga", "Ga", "Ga", "Ga", "Ga", "Ga", "Ga", "N", "N", "N", "N", "N", "N", "N", "N", "Ga", "Ga", "Ga", "Ga", "Ga", "Ga", "Ga", "Ga", "N", "N", "N", "N", "N", "N", "N", "N", "Ga", "Ga", "Ga", "Ga", "Ga", "Ga", "Ga", "Ga", "N", "N", "N", "N", "N", "N", "N", "N", "Ga", "Ga", "Ga", "Ga", "Ga", "Ga", "Ga", "Ga", "N", "N", "N", "N", "N", "N", "N", "N", "Ga", "Ga", "Ga", "Ga", "Ga", "Ga", "Ga", "Ga", "N", "N", "N", "N", "N", "N", "N", "N", "Ga", "Ga", "Ga", "Ga", "Ga", "Ga", "Ga", "Ga", "N", "N", "N", "N", "N", "N", "N", "N", "Ga", "Ga", "Ga", "Ga", "Ga", "Ga", "Ga", "Ga", "Ga", "Pt", "Pt", "Pt", "Pt", "Pt", "Pt", "Pt", "Bi", "Bi", "Bi", "Bi", "Bi", "Bi", "Pt", "Pt", "Pt", "Pt", "Pt", "Pt", "Bi", "Bi", "Bi", "Bi", "Bi", "Bi", "Pt", "Pt", "Pt", "Pt", "Pt", "Pt", "Bi", "Bi", "Bi"], "cartesian_positions_angstrom": [[-5.026, 1.81, -13.362], [-0.92, 1.809, -13.225], [-9.136, 1.81, -13.076], [-11.471, 0.407, -11.889], [-11.531, 3.188, -11.852], [-3.169, 3.267, -11.82], [-3.15, 0.389, -11.803], [-6.789, 3.266, -11.756], [-6.786, 0.363, -11.74], [-4.944, 4.585, -10.394], [-0.97, 4.573, -10.5], [-8.965, 4.562, -10.28], [-9.567, 1.813, -10.162], [-12.13, 1.75, -9.911], [-3.201, 1.844, -9.934], [-6.882, 1.825, -9.863], [-12.705, 1.834, -8.106], [-4.815, 4.597, -8.3], [-3.189, 1.832, -8.081], [-6.417, 1.843, -8.052], [-1.563, 4.596, -8.109], [-8.038, 4.601, -8.079], [-11.144, 4.617, -8.029], [-9.56, 1.846, -8.015], [-6.407, 5.476, -7.523], [-3.194, 5.457, -7.54], [-4.809, 2.798, -7.506], [-1.546, 2.776, -7.484], [-12.711, 5.489, -7.446], [-9.617, 5.536, -7.387], [-11.124, 2.834, -7.42], [-8.02, 2.798, -7.389], [-9.56, 0.01, -5.445], [-11.162, 2.759, -5.47], [-6.369, -0.008, -5.549], [-7.969, 2.769, -5.463], [-3.205, -0.014, -5.561], [-4.784, 2.767, -5.552], [-0.013, 0.005, -5.486], [-1.591, 2.752, -5.532], [-11.166, 4.608, -4.861], [-0.0, 1.838, -4.862], [-7.964, 4.615, -4.858], [-9.571, 1.846, -4.845], [-4.786, 4.601, -4.878], [-6.371, 1.833, -4.881], [-1.603, 4.601, -4.882], [-3.189, 1.831, -4.897], [-11.16, 4.602, -2.917], [0.0, 1.841, -2.917], [-7.971, 4.602, -2.917], [-9.565, 1.841, -2.917], [-4.783, 4.602, -2.917], [-6.377, 1.841, -2.917], [-1.594, 4.602, -2.917], [-3.188, 1.841, -2.917], [-9.565, 0.0, -2.277], [-11.16, 2.761, -2.277], [-6.377, 0.0, -2.277], [-7.971, 2.761, -2.277], [-3.188, 0.0, -2.277], [-4.783, 2.761, -2.277], [0.0, 0.0, -2.277], [-1.594, 2.761, -2.277], [-9.565, 0.0, -0.32], [-11.16, 2.761, -0.32], [-6.377, 0.0, -0.32], [-7.971, 2.761, -0.32], [-3.188, 0.0, -0.32], [-4.783, 2.761, -0.32], [0.0, 0.0, -0.32], [-1.594, 2.761, -0.32], [-11.16, 4.602, 0.32], [0.0, 1.841, 0.32], [-7.971, 4.602, 0.32], [-9.565, 1.841, 0.32], [-4.783, 4.602, 0.32], [-6.377, 1.841, 0.32], [-1.594, 4.602, 0.32], [-3.188, 1.841, 0.32], [-11.16, 4.602, 2.277], [0.0, 1.841, 2.277], [-7.971, 4.602, 2.277], [-9.565, 1.841, 2.277], [-4.783, 4.602, 2.277], [-6.377, 1.841, 2.277], [-1.594, 4.602, 2.277], [-3.188, 1.841, 2.277], [-9.565, 0.0, 2.917], [-11.16, 2.761, 2.917], [-6.377, 0.0, 2.917], [-7.971, 2.761, 2.917], [-3.188, 0.0, 2.917], [-4.783, 2.761, 2.917], [0.0, 0.0, 2.917], [-1.594, 2.761, 2.917], [-9.567, -0.001, 4.869], [-11.161, 2.763, 4.875], [-6.372, 0.0, 4.877], [-7.97, 2.76, 4.865], [-3.185, 0.001, 4.87], [-4.777, 2.761, 4.867], [-0.004, 0.0, 4.869], [-1.597, 2.765, 4.88], [-11.166, 4.609, 5.505], [-0.003, 1.837, 5.508], [-7.973, 4.599, 5.497], [-9.563, 1.84, 5.499], [-4.77, 4.597, 5.506], [-6.372, 1.852, 5.499], [-1.595, 4.61, 5.52], [-3.191, 1.836, 5.515], [-0.003, 1.835, 7.463], [-9.559, 1.838, 7.451], [-11.167, 4.617, 7.462], [-4.764, 4.591, 7.46], [-7.972, 4.595, 7.451], [-6.369, 1.863, 7.452], [-3.196, 1.829, 7.472], [-1.595, 4.619, 7.483], [-6.363, 0.01, 8.026], [-11.158, 2.769, 8.062], [-9.563, 5.519, 8.088], [-7.972, 2.754, 8.098], [-1.602, 2.766, 8.079], [-4.772, 2.758, 8.13], [0.0, 0.003, 8.143], [-3.196, -0.003, 8.148], [-6.351, 0.044, 9.944], [-11.15, 2.776, 9.993], [-1.603, 2.776, 10.007], [-9.539, 5.506, 10.052], [-7.978, 2.749, 10.078], [-4.755, 2.754, 10.107], [-12.744, 0.013, 10.14], [-3.219, 5.512, 10.133], [-7.89, 4.644, 10.626], [-9.617, 1.813, 10.682], [-0.004, 1.891, 10.671], [-6.354, 1.828, 10.756], [-11.137, 4.58, 10.78], [-1.599, 4.584, 10.784], [-3.144, 1.846, 10.774], [-4.845, 4.593, 10.753], [-8.373, 3.26, 12.877], [-12.661, 2.961, 12.872], [-6.368, 4.708, 12.833], [-10.256, 1.77, 13.15], [-2.346, 1.836, 13.149], [-10.525, 4.571, 13.23], [-6.292, 1.986, 13.249], [-2.033, 4.513, 13.24], [-12.729, 0.485, 14.279], [-4.26, 0.278, 14.263], [-8.31, 0.403, 14.554], [-2.112, 3.126, 15.779], [-6.302, 3.165, 15.833], [-10.562, 3.162, 15.809], [-8.451, 1.752, 17.102], [-12.706, 1.723, 16.968], [-4.212, 1.75, 17.044], [-8.428, 4.516, 17.152], [-12.727, 4.529, 16.978], [-4.205, 4.556, 17.039], [-6.325, 0.404, 18.419], [-10.584, 0.357, 18.355], [-2.067, 0.362, 18.299], [-8.432, 3.12, 19.642], [-12.666, 3.122, 19.508], [-4.223, 3.156, 19.565], [-10.563, 1.744, 20.903], [-2.071, 1.755, 20.767], [-6.324, 1.767, 20.975], [-10.58, 4.51, 20.896], [-2.043, 4.517, 20.787], [-6.338, 4.522, 20.972], [-8.455, 0.362, 22.292], [-12.692, 0.375, 22.182], [-4.157, 0.376, 22.223]]}}, {"contact_face": "(0001)", "contact_strains_percent": [-3.6, -3.6], "area_angstrom2": 61.6, "formula": "Bi24Ga63N63Pt21", "electron_barrier_eV": 0.28, "hole_barrier_eV": 2.87, "interface_energy_J_per_m2": 1.65, "rough_electron_barrier_at_the_opposite_face_eV": 2.21, "k_mesh": [4, 4, 1], "largest_force_eV_per_angstrom": 0.079, "relaxation_settled": true, "thickest_mixed_layer_angstrom": 0.0, "contact_atoms": 45, "contact_atoms_over_3.6_angstrom_from_the_semiconductors": 34, "structure_from_the_learned_potential": {"lattice_angstrom": [[-1.594, 8.284, 0.0], [-6.377, -5.523, 0.0], [1.058, -3.625, 40.83]], "species": ["Bi", "Bi", "Bi", "Bi", "Pt", "Pt", "Pt", "Pt", "Bi", "Bi", "Bi", "Bi", "N", "N", "N", "N", "N", "N", "N", "Ga", "Ga", "Ga", "Ga", "Ga", "Ga", "Ga", "N", "N", "N", "N", "N", "N", "N", "Ga", "Ga", "Ga", "Ga", "Ga", "Ga", "Ga", "N", "N", "N", "N", "N", "N", "N", "Ga", "Ga", "Ga", "Ga", "Ga", "Ga", "Ga", "N", "N", "N", "N", "N", "N", "N", "Ga", "Ga", "Ga", "Ga", "Ga", "Ga", "Ga", "N", "N", "N", "N", "N", "N", "N", "Ga", "Ga", "Ga", "Ga", "Ga", "Ga", "Ga", "N", "N", "N", "N", "N", "N", "N", "Ga", "Ga", "Ga", "Ga", "Ga", "Ga", "Ga", "N", "N", "N", "N", "N", "N", "N", "Ga", "Ga", "Ga", "Ga", "Ga", "Ga", "Ga", "N", "N", "N", "N", "N", "N", "N", "Ga", "Ga", "Ga", "Ga", "Ga", "Ga", "Ga", "N", "N", "Ga", "N", "N", "N", "N", "N", "Ga", "Ga", "Ga", "Ga", "Ga", "Ga", "Bi", "Pt", "Bi", "Bi", "Bi", "Pt", "Pt", "Pt", "Pt", "Bi", "Bi", "Bi", "Bi", "Pt", "Pt", "Pt", "Pt", "Bi", "Bi", "Bi", "Bi", "Pt", "Pt", "Pt", "Pt", "Bi", "Bi", "Bi", "Bi", "Pt", "Pt", "Pt", "Pt"], "cartesian_positions_angstrom": [[-1.59, 4.742, -15.811], [-4.783, 1.979, -15.709], [-3.951, -2.14, -15.696], [-0.791, 0.61, -15.693], [-6.332, -2.593, -14.282], [-7.215, 1.494, -14.298], [-3.974, 4.275, -14.275], [-3.173, 0.162, -14.144], [-5.696, -0.245, -12.905], [-2.24, 2.503, -12.908], [-3.188, 6.442, -12.857], [-6.31, 3.848, -12.648], [-6.313, -0.043, -10.688], [-1.666, 2.747, -10.683], [-4.77, -2.838, -10.693], [-3.165, 5.608, -10.671], [-4.828, 2.794, -10.699], [-6.347, -5.496, -10.671], [-3.182, -0.013, -10.589], [-1.589, 4.613, -10.122], [-6.38, 1.848, -10.069], [-6.394, -3.685, -10.055], [-4.749, 4.606, -10.042], [-4.705, -0.986, -10.052], [-3.28, 1.801, -10.054], [-1.575, -0.823, -10.003], [-1.591, 4.605, -8.142], [-6.388, -3.67, -8.086], [-6.373, 1.829, -8.091], [-4.765, 4.612, -8.079], [-4.783, -0.942, -8.083], [-3.202, 1.851, -8.082], [-1.578, -0.911, -8.049], [-3.192, 0.003, -7.47], [-4.787, 2.765, -7.46], [-7.957, 2.768, -7.456], [-6.373, -0.01, -7.476], [-1.606, 2.769, -7.474], [-4.782, -2.768, -7.457], [-3.172, 5.53, -7.462], [-4.78, -2.763, -5.499], [-6.378, -0.003, -5.511], [-3.19, 0.002, -5.502], [-4.785, 2.762, -5.5], [0.004, 0.004, -5.497], [-1.595, 2.765, -5.51], [-3.182, 5.52, -5.503], [-6.376, -3.678, -4.873], [-1.591, 4.602, -4.871], [-4.781, -0.92, -4.875], [-6.376, 1.839, -4.873], [-1.593, -0.918, -4.877], [-3.188, 1.842, -4.875], [-4.779, 4.602, -4.872], [-6.377, -3.682, -2.917], [-1.594, 4.602, -2.917], [-4.783, -0.92, -2.917], [-6.377, 1.841, -2.917], [-1.594, -0.92, -2.917], [-3.188, 1.841, -2.917], [-4.783, 4.602, -2.917], [-4.783, -2.761, -2.277], [-6.377, 0.0, -2.277], [-3.188, 0.0, -2.277], [-4.783, 2.761, -2.277], [0.0, 0.0, -2.277], [-1.594, 2.761, -2.277], [-3.188, 5.522, -2.277], [-4.783, -2.761, -0.32], [-6.377, 0.0, -0.32], [-3.188, 0.0, -0.32], [-4.783, 2.761, -0.32], [0.0, 0.0, -0.32], [-1.594, 2.761, -0.32], [-3.188, 5.522, -0.32], [-6.377, -3.682, 0.32], [-1.594, 4.602, 0.32], [-4.783, -0.92, 0.32], [-6.377, 1.841, 0.32], [-1.594, -0.92, 0.32], [-3.188, 1.841, 0.32], [-4.783, 4.602, 0.32], [-6.377, -3.682, 2.277], [-1.594, 4.602, 2.277], [-4.783, -0.92, 2.277], [-6.377, 1.841, 2.277], [-1.594, -0.92, 2.277], [-3.188, 1.841, 2.277], [-4.783, 4.602, 2.277], [-4.783, -2.761, 2.917], [-6.377, 0.0, 2.917], [-3.188, 0.0, 2.917], [-4.783, 2.761, 2.917], [0.0, 0.0, 2.917], [-1.594, 2.761, 2.917], [-3.188, 5.522, 2.917], [-4.783, -2.76, 4.889], [-6.375, -0.002, 4.88], [-3.189, -0.002, 4.877], [-4.786, 2.761, 4.887], [-0.004, -0.003, 4.876], [-1.597, 2.761, 4.884], [-3.189, 5.523, 4.886], [-6.379, -3.688, 5.494], [-1.591, 4.604, 5.498], [-4.78, -0.914, 5.503], [-6.385, 1.838, 5.494], [-1.597, -0.917, 5.501], [-3.19, 1.834, 5.496], [-4.781, 4.603, 5.501], [-6.394, 1.834, 7.46], [-1.598, -0.915, 7.469], [-6.385, -3.694, 7.465], [-3.194, 1.825, 7.469], [-1.587, 4.607, 7.474], [-4.774, -0.909, 7.48], [-4.782, 4.604, 7.496], [-4.809, -2.749, 8.042], [-4.798, 2.734, 8.043], [-1.604, 2.759, 8.05], [-3.17, 5.544, 8.071], [-6.367, 0.008, 8.095], [-3.173, -0.007, 8.128], [-1.602, 8.272, 8.111], [-1.606, 2.757, 10.014], [-4.81, 2.747, 10.028], [-4.792, 4.599, 10.373], [-4.805, -2.751, 10.054], [-1.61, 8.266, 10.063], [-3.184, 5.532, 10.079], [-6.362, 0.006, 10.074], [-3.163, 0.003, 10.118], [-1.583, 4.577, 10.643], [-6.407, -3.695, 10.656], [-3.188, 1.861, 10.677], [-4.769, -0.904, 10.725], [-6.404, 1.848, 10.787], [-1.569, -0.922, 10.922], [-4.004, 2.434, 13.3], [-6.591, 1.915, 13.234], [-1.348, 4.941, 13.347], [-0.247, 1.362, 13.36], [-4.05, -1.475, 13.431], [-1.387, -1.087, 13.423], [-3.725, 4.74, 14.806], [-3.001, 0.644, 15.043], [-6.173, -2.074, 15.139], [-6.077, 4.28, 16.334], [-5.373, 0.284, 16.413], [-2.19, 2.949, 16.437], [-2.882, 7.084, 16.372], [-3.741, 4.836, 17.827], [-6.933, 2.083, 17.809], [-2.952, 0.604, 17.897], [-6.034, -2.098, 17.904], [-1.32, 5.279, 19.287], [-4.538, 2.514, 19.294], [-0.532, 1.115, 19.298], [-3.696, -1.662, 19.3], [-3.701, 4.798, 20.754], [-6.918, 2.046, 20.75], [-2.923, 0.667, 20.752], [-6.106, -2.109, 20.746], [-1.329, -1.184, 22.211], [-4.495, -3.948, 22.208], [-2.124, 2.973, 22.205], [-5.318, 0.202, 22.187], [-3.71, 4.814, 23.685], [-6.886, 2.024, 23.638], [-2.949, 0.665, 23.626], [-6.102, -2.087, 23.616]]}, "structure_relaxed_in_r2scan": {"lattice_angstrom": [[-1.594, 8.284, 0.0], [-6.377, -5.523, 0.0], [1.037, -3.621, 40.838]], "species": ["Bi", "Bi", "Bi", "Bi", "Pt", "Pt", "Pt", "Pt", "Bi", "Bi", "Bi", "Bi", "N", "N", "N", "N", "N", "N", "N", "Ga", "Ga", "Ga", "Ga", "Ga", "Ga", "Ga", "N", "N", "N", "N", "N", "N", "N", "Ga", "Ga", "Ga", "Ga", "Ga", "Ga", "Ga", "N", "N", "N", "N", "N", "N", "N", "Ga", "Ga", "Ga", "Ga", "Ga", "Ga", "Ga", "N", "N", "N", "N", "N", "N", "N", "Ga", "Ga", "Ga", "Ga", "Ga", "Ga", "Ga", "N", "N", "N", "N", "N", "N", "N", "Ga", "Ga", "Ga", "Ga", "Ga", "Ga", "Ga", "N", "N", "N", "N", "N", "N", "N", "Ga", "Ga", "Ga", "Ga", "Ga", "Ga", "Ga", "N", "N", "N", "N", "N", "N", "N", "Ga", "Ga", "Ga", "Ga", "Ga", "Ga", "Ga", "N", "N", "N", "N", "N", "N", "N", "Ga", "Ga", "Ga", "Ga", "Ga", "Ga", "Ga", "N", "N", "Ga", "N", "N", "N", "N", "N", "Ga", "Ga", "Ga", "Ga", "Ga", "Ga", "Bi", "Pt", "Bi", "Bi", "Bi", "Pt", "Pt", "Pt", "Pt", "Bi", "Bi", "Bi", "Bi", "Pt", "Pt", "Pt", "Pt", "Bi", "Bi", "Bi", "Bi", "Pt", "Pt", "Pt", "Pt", "Bi", "Bi", "Bi", "Bi", "Pt", "Pt", "Pt", "Pt"], "cartesian_positions_angstrom": [[-1.562, 4.74, -15.824], [-4.783, 1.974, -15.703], [-3.939, -2.194, -15.66], [-0.753, 0.616, -15.682], [-6.351, -2.583, -14.259], [-7.187, 1.452, -14.274], [-3.927, 4.233, -14.254], [-3.132, 0.117, -14.139], [-5.657, -0.285, -12.878], [-2.244, 2.459, -12.895], [-3.165, 6.407, -12.856], [-6.321, 3.777, -12.592], [-6.318, -0.045, -10.698], [-1.684, 2.75, -10.701], [-4.779, -2.836, -10.703], [-3.167, 5.622, -10.687], [-4.852, 2.809, -10.716], [-6.337, -5.482, -10.697], [-3.196, -0.002, -10.592], [-1.596, 4.617, -10.129], [-6.389, 1.838, -10.058], [-6.404, -3.673, -10.054], [-4.756, 4.621, -10.041], [-4.708, -0.989, -10.041], [-3.301, 1.806, -10.055], [-1.581, -0.802, -10.014], [-1.597, 4.608, -8.149], [-6.396, -3.668, -8.089], [-6.379, 1.83, -8.09], [-4.769, 4.616, -8.082], [-4.788, -0.941, -8.077], [-3.212, 1.856, -8.085], [-1.58, -0.904, -8.058], [-3.196, 0.006, -7.474], [-4.793, 2.769, -7.461], [-7.963, 2.772, -7.458], [-6.38, -0.01, -7.476], [-1.613, 2.773, -7.477], [-4.788, -2.768, -7.458], [-3.176, 5.534, -7.468], [-4.783, -2.764, -5.499], [-6.381, -0.002, -5.51], [-3.192, 0.003, -5.505], [-4.788, 2.764, -5.5], [0.003, 0.006, -5.498], [-1.599, 2.768, -5.511], [-3.184, 5.524, -5.505], [-6.381, -3.677, -4.878], [-1.595, 4.604, -4.875], [-4.784, -0.92, -4.881], [-6.379, 1.84, -4.878], [-1.596, -0.916, -4.882], [-3.192, 1.843, -4.881], [-4.781, 4.604, -4.878], [-6.377, -3.682, -2.917], [-1.594, 4.602, -2.917], [-4.783, -0.92, -2.917], [-6.377, 1.841, -2.917], [-1.594, -0.92, -2.917], [-3.188, 1.841, -2.917], [-4.783, 4.602, -2.917], [-4.783, -2.761, -2.277], [-6.377, 0.0, -2.277], [-3.188, 0.0, -2.277], [-4.783, 2.761, -2.277], [0.0, 0.0, -2.277], [-1.594, 2.761, -2.277], [-3.188, 5.522, -2.277], [-4.783, -2.761, -0.32], [-6.377, 0.0, -0.32], [-3.188, 0.0, -0.32], [-4.783, 2.761, -0.32], [0.0, 0.0, -0.32], [-1.594, 2.761, -0.32], [-3.188, 5.522, -0.32], [-6.377, -3.682, 0.32], [-1.594, 4.602, 0.32], [-4.783, -0.92, 0.32], [-6.377, 1.841, 0.32], [-1.594, -0.92, 0.32], [-3.188, 1.841, 0.32], [-4.783, 4.602, 0.32], [-6.377, -3.682, 2.277], [-1.594, 4.602, 2.277], [-4.783, -0.92, 2.277], [-6.377, 1.841, 2.277], [-1.594, -0.92, 2.277], [-3.188, 1.841, 2.277], [-4.783, 4.602, 2.277], [-4.783, -2.761, 2.917], [-6.377, 0.0, 2.917], [-3.188, 0.0, 2.917], [-4.783, 2.761, 2.917], [0.0, 0.0, 2.917], [-1.594, 2.761, 2.917], [-3.188, 5.522, 2.917], [-4.781, -2.759, 4.887], [-6.374, -0.002, 4.878], [-3.188, -0.001, 4.876], [-4.784, 2.763, 4.886], [-0.003, -0.0, 4.877], [-1.595, 2.762, 4.882], [-3.187, 5.524, 4.884], [-6.377, -3.684, 5.498], [-1.59, 4.604, 5.501], [-4.778, -0.914, 5.507], [-6.384, 1.838, 5.496], [-1.597, -0.917, 5.504], [-3.188, 1.835, 5.498], [-4.78, 4.605, 5.506], [-6.39, 1.832, 7.454], [-1.597, -0.914, 7.466], [-6.382, -3.686, 7.463], [-3.19, 1.828, 7.46], [-1.585, 4.608, 7.468], [-4.77, -0.908, 7.476], [-4.78, 4.608, 7.49], [-4.805, -2.745, 8.064], [-4.793, 2.735, 8.049], [-1.603, 2.76, 8.072], [-3.164, 5.544, 8.083], [-6.365, 0.003, 8.109], [-3.172, 0.0, 8.14], [-1.599, 8.276, 8.109], [-1.601, 2.759, 10.022], [-4.803, 2.749, 10.016], [-4.784, 4.6, 10.384], [-4.8, -2.745, 10.063], [-1.602, 8.266, 10.052], [-3.173, 5.533, 10.079], [-6.353, -0.002, 10.073], [-3.156, 0.015, 10.118], [-1.574, 4.574, 10.69], [-6.401, -3.698, 10.677], [-3.186, 1.872, 10.723], [-4.756, -0.893, 10.763], [-6.392, 1.844, 10.762], [-1.564, -0.916, 10.886], [-4.017, 2.452, 13.349], [-6.602, 1.923, 13.183], [-1.333, 4.968, 13.379], [-0.252, 1.368, 13.362], [-4.037, -1.46, 13.485], [-1.391, -1.07, 13.369], [-3.704, 4.785, 14.834], [-3.0, 0.625, 15.072], [-6.183, -2.103, 15.131], [-6.1, 4.264, 16.321], [-5.364, 0.233, 16.448], [-2.179, 2.945, 16.459], [-2.889, 7.077, 16.38], [-3.787, 4.856, 17.8], [-6.936, 2.083, 17.794], [-2.912, 0.603, 17.896], [-6.025, -2.098, 17.922], [-1.333, 5.299, 19.315], [-4.531, 2.537, 19.321], [-0.523, 1.142, 19.353], [-3.695, -1.63, 19.343], [-3.718, 4.796, 20.758], [-6.915, 2.045, 20.763], [-2.919, 0.677, 20.767], [-6.128, -2.114, 20.776], [-1.338, -1.239, 22.24], [-4.491, -3.967, 22.242], [-2.165, 2.965, 22.222], [-5.323, 0.171, 22.185], [-3.73, 4.772, 23.769], [-6.871, 2.005, 23.645], [-2.95, 0.643, 23.631], [-6.13, -2.082, 23.624]]}}], "notes_on_the_results": {"notes": ["at electron barriers under 0.29 eV the Fermi level is inside r²SCAN's own conduction band, whose electrons may hold the barrier up", "the search could add or remove atoms at the chemical potentials given, as if from a reservoir, and the interface energy includes what that gained; had the two crystals been their only source, with pure elements left over, the same cells would give 1.75 J/m², or less if those elements reacted in turn"]}, "run_times": ["structure search with the learned potential PET-MAD, 2 runs (171 to 179 atoms): 596 to 604 s each on 16 vCPUs (Intel Xeon).", "r²SCAN relaxation in our DFT code, 2 runs (171 to 179 atoms): 210 to 250 s each on 16 vCPUs (AMD EPYC).", "r²SCAN single point in our DFT code (179 atoms): 672 s on 16 vCPUs (AMD EPYC).", "r²SCAN single point in our DFT code (171 atoms): 261 s on 16 vCPUs (AMD EPYC)."]}